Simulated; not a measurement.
{"formula": "As2Se3", "space_group": "P2_1/m", "property": "large polarons", "method": {"name": "r²SCAN+rVV10, by Fröhlich's model and Feynman's solution of it, from the band masses, the Born charges and the vibrations at Γ, with the response to a field in r²SCAN", "program": "dft", "known_error": "In our tests on six simple semiconductors and halides, the electrons' coupling lay within 20% of the value that follows from measurements in five (listed by Devreese, arXiv:cond-mat/0004497) and was half of it in CuCl (whose measured phonon we took from memory), and holes, edges of d or f bands and compounds of Pb, Bi or Po weren't tested."}, "caution": "Some of these results are doubtful; see the notes after them.", "values": {"electron_frohlich_coupling": null, "electron_polaron_binding_meV": null, "electron_polaron_mass_m_e": null, "hole_frohlich_coupling": null, "hole_polaron_binding_meV": null, "hole_polaron_mass_m_e": null, "mean_longitudinal_polar_phonon_meV": null}, "structure": {"cell": {"a": 6.52, "b": 15.192, "c": 9.899, "beta": 102.83}, "sites": [["As", "2e", 0.3797, 0.25, 0.2232], ["As", "2e", 0.5867, 0.25, 0.8049], ["As", "4f", 0.0931, 0.1317, 0.8226], ["As", "4f", 0.1026, 0.6186, 0.7974], ["As", "4f", 0.4092, 0.5146, 0.1784], ["Se", "2a", 0, 0, 0], ["Se", "2e", 0.192, 0.25, 0.6608], ["Se", "2e", 0.7517, 0.25, 0.3488], ["Se", "2e", 0.981, 0.25, 0.9773], ["Se", "4f", 0.2139, 0.5025, 0.6602], ["Se", "4f", 0.2576, 0.1275, 0.3503], ["Se", "4f", 0.3054, 0.6229, 0.3409], ["Se", "4f", 0.484, 0.1262, 0.9794]], "relaxed_in": "r²SCAN+rVV10", "starting_structure": "a guess, made by putting other elements into another crystal's structure, and relaxing or resizing it with learned potentials"}, "ground_state": {"method": "r²SCAN+rVV10", "program": "dft", "energy_above_hull_meV_per_atom": 29, "magnetic_order": "none"}, "notes_on_the_results": {"notes": ["A vibration at Γ is imaginary, at 99i cm⁻¹, so the crystal would distort. That vibration's kinetic energy is 69% As and 31% Se. The model can't be solved with that vibration. ε∞, which doesn't depend on the vibrations, is 20.16.", "The remaining notes are on the crystal's structure and ground state.", "The crystal lies 29 meV per atom above another structure of this formula, a measured one (COD 9011471) in space group P2_1/c.", "At its size, the gap in r²SCAN+rVV10 is typically 20 to 40% too narrow, by our tests, and can be under half the real one."]}, "run_times": {"this_property": ["r²SCAN+rVV10 finite-difference Γ-point phonons with their ground state (40 atoms, 40 k-points): 82 min on 16 vCPUs (Intel Xeon).", "r²SCAN DFPT permittivity and Born charges with their ground state (40 atoms, 40 k-points, further k-points of its own for the field's response): 17 min on 16 vCPUs (Intel Xeon).", "r²SCAN+rVV10 single point with band energies, 7 runs (40 atoms, 24 k-points): from 29 s (bands at 10 k-points) to 11 min (bands at 393 k-points) on 16 vCPUs (Intel Xeon), summing to 19 min.", "Together these used 31 vCPU-hours."]}}